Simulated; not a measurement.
{"formula": "HfZrS", "space_group": "P3m1", "property": "Bader charges", "method": {"name": "r²SCAN, with Bader's analysis of the density", "program": "our DFT code", "known_error": "In our tests on over 100 crystals, our DFT code's and VASP's mean charges of an element differed by 0.01 e in the median, and by about 0.3 e at most, in perchlorates, where our DFT code's match a calculation with all the electrons."}, "notes": ["A Bader charge is not an oxidation state: in a salt it's usually smaller, and in an alloy it also counts how the atoms share the space.", "Our own script averages the atoms' charges, and gives any maximum of the density on a bond between two like atoms of a non-metal or metalloid to those atoms.", "Electrons between the atoms, as in an electride, count as an atom's unless the density has a maximum there.", "The values leave out spin–orbit coupling."], "values": {"mean_charges_e": {"Hf": 0.65, "Zr": 0.88, "S": -1.52}, "mean_basin_volumes_Å3": {"Hf": 20.4, "Zr": 18.7, "S": 20.4}}, "structure": {"cell": {"a": 3.475, "c": 5.682}, "sites": [["Hf", "1a", 0, 0, 0], ["Zr", "1b", "1/3", "2/3", 0.4222], ["S", "1c", "2/3", "1/3", 0.7144]], "relaxed_in": "r²SCAN", "starting_structure": "a calculated one from the Alexandria database"}, "ground_state": {"method": "r²SCAN", "program": "our DFT code", "energy_above_hull_meV_per_atom": 47, "magnetic_order": "none"}, "run_times": {"this_property": ["Our DFT code, r²SCAN single point with Bader charges (3 atoms, 4,356 k-points): 19 s on 4 vCPUs (AMD EPYC)."]}}